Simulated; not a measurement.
{"formula": "TlBiSeS", "space_group": "R3m", "property": "relaxed structure and formation energy", "method": {"name": "r²SCAN+rVV10", "program": "dft"}, "notes": ["A learned potential took the relaxation's first steps, and DFT finished it. No distortion of lower symmetry was looked for, except any that an order of spins or orbitals brings, so the crystal may be unstable against one.", "The hull is built from a list of measured and predicted phases of these elements, in the same method. Most of those were relaxed by a learned potential and then loosely by DFT, which in a few left the potential's cell as it was.", "Without spin–orbit coupling, which lowers free atoms of Tl, Pb, Bi and Po, the cohesive energy is too high.", "Our list of phases has no other structure of this formula, so none was compared.", "Without spin–orbit coupling, the gap in r²SCAN+rVV10 of a compound of Pb, Bi or Po can be far wider than the real one, as it is in PbTe and Bi₂Te₃.", "With spin–orbit coupling a gap in r²SCAN+rVV10 is usually too narrow, so it needn't be nearer the real one than the gap without."], "caution": "Some of these results are doubtful; see the notes after them.", "values": {"formation_energy_eV_per_atom": -0.501, "energy_above_hull_meV_per_atom": 3, "cohesive_energy_eV_per_atom": 3.17, "band_gap_eV": 0.49, "gap_is_direct": true, "least_direct_gap_eV": 0.49, "density_g_per_cm3": 7.75, "volume_Å3_per_atom": 28.1, "magnetic_order": "none", "formation_energy_with_spin_orbit_eV_per_atom": -0.391, "band_gap_with_spin_orbit_eV": 0.0, "states_at_fermi_level_with_spin_orbit_per_eV_per_atom": 0.001, "dimensions_of_bonding": 3, "is_polar": true, "nearest_neighbours_Å": {"Bi–S": 2.86, "Bi–Se": 2.93, "Tl–S": 3.14}, "neighbours": {"Tl": "3 S at 3.14 Å and 3 Se at 3.28 Å [TlS₃Se₃ octahedron, angles 79 to 99°]", "Bi": "3 S at 2.86 Å and 3 Se at 2.93 Å [BiS₃Se₃ octahedron]", "Se": "3 Bi at 2.93 Å and 3 Tl at 3.28 Å", "S": "3 Bi at 2.86 Å and 3 Tl at 3.14 Å"}, "lowest_mixture_of_other_formulas": [{"formula": "TlBiS2", "space_group": "R-3m", "share_of_atoms": 0.5, "formation_energy_eV_per_atom": -0.502, "structure_is_from": "the Materials Project"}, {"formula": "TlBiSe2", "space_group": "R-3m", "share_of_atoms": 0.5, "formation_energy_eV_per_atom": -0.505, "structure_is_from": "the Materials Project"}], "energy_above_that_mixture_meV_per_atom": 3}, "measured": ["Measured on TlBiSSe (trigonal layered, hexagonal setting, S/Se disordered, R-3m): band gap 0.03 eV (2 K, infrared magneto-transmission)."], "structure": {"cell": {"a": 4.171, "c": 22.383}, "sites": [["Tl", "3a", 0, 0, 0], ["Bi", "3a", 0, 0, 0.4926], ["Se", "3a", 0, 0, 0.2341], ["S", "3a", 0, 0, 0.7569]], "relaxed_in": "r²SCAN+rVV10", "before_relaxation": {"source": "a calculated one from the Open Quantum Materials Database", "space_group": "R3m", "cell": {"a": 4.231, "c": 22.622}, "sites": [["Tl", "3a", 0, 0, 0], ["Bi", "3a", 0, 0, 0.4941], ["Se", "3a", 0, 0, 0.2358], ["S", "3a", 0, 0, 0.7597]]}}, "notes_on_the_results": {"notes": ["The values with spin–orbit coupling rest on a further run, with no atom moved. All the others leave it out. In our tests on four compounds of Pb, formation energies lay 0.12 eV per atom below measured enthalpies on average without the coupling, and 0.03 below with it. The states at the Fermi level that it has with the coupling are averaged over about 0.1 eV, and the mesh of k-points doesn't resolve so few.", "With a gap as narrow as this crystal's, r²SCAN+rVV10 can put the wrong valley lowest, as it does in Ge.", "Through its 3 Se and 3 S, Tl shares edges with 6 Tl and 6 Bi, and corners with 6 Bi. Through its 3 Se and 3 S, Bi shares edges with 6 Tl and 6 Bi, and corners with 6 Tl.", "The formation energy is relative to hcp Tl, rhombohedral Bi, trigonal Se and orthorhombic S₈.", "The relaxed crystal is itself among the listed phases, one from OQMD.", "No moments survive from a start with parallel spins.", "The band gap is direct, at Γ.", "With spin–orbit coupling any gap is at most 0.03 eV."], "on_the_method": {"known_error": "On compounds with a large volume per atom in our tests, it missed measured formation enthalpies by 0.06 eV per atom and volumes by 1.7% on average. Its competing phases and elements may have used any of our builds. Put on one zero, their energies agreed within 0.13 meV per atom in nine of ten, but about one magnetic run in fifty ended in another state."}}, "run_times": {"relaxation_and_ground_state": ["The learned potential PET-MAD, first guess at the structure, which DFT may not use (4 atoms): 11 s on 4 vCPUs (Intel Xeon).", "r²SCAN+rVV10 single point, 2 runs (4 atoms): 5 s (108 k-points) and 8 s (100 k-points, spin-polarised) on 4 vCPUs (AMD EPYC).", "r²SCAN+rVV10 relaxation, 2 runs (4 atoms): 13 s (392 k-points, 5 steps) and 15 s (196 k-points, 7 steps) on 4 vCPUs (AMD EPYC).", "r²SCAN+rVV10 single point with band energies, 2 runs (4 atoms, 242 k-points): 8 s (bands at 14 k-points) and 14 s (bands at 150 k-points) on 4 vCPUs (AMD EPYC).", "r²SCAN+rVV10+SOC single point with band energies (4 atoms, 108 k-points, bands at 8 k-points): 10 s on 4 vCPUs (AMD EPYC).", "r²SCAN+rVV10+SOC single point with band energies (4 atoms, 108 k-points, with a search for the band edges over many further k-points): 9 s on 16 vCPUs (AMD EPYC).", "r²SCAN+rVV10+SOC single point with density of states (4 atoms, 1,372 k-points): 43 s on 16 vCPUs (AMD EPYC).", "Together these used 19 vCPU-minutes."]}}